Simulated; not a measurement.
{"formula": "VO", "space_group": "Fm-3m", "property": "formation and cohesive energy", "units": {"formation energy": "eV per atom", "cohesive energy": "eV per atom"}, "notes": ["These energies are for 0 K, without zero-point motion, and without spin–orbit coupling unless their method names it.", "The starting structure is a calculated one from the Materials Project, with 2 atoms in the primitive cell.", "Real VO has many of both its V and its O sites empty. This is the ideal structure, with none empty.", "The ground states with a U are in r²SCAN+U (U = 1 eV on V) and PBE+U (U = 2.4 eV on V).", "Each ground state has the lowest of a few collinear magnetic orders, which needn't be the real crystal's.", "A method without structure_from relaxed the crystal itself. Its time sums all of its runs on this crystal, with any search of magnetic orders. A method with structure_from starts from that ground state, whose runs its time leaves out, and so does one with relaxed_again_from, which then relaxes the crystal by its own method. Runs on elements and free atoms, which many crystals share, are mostly left out too. Machines differ, so like runs' times can differ severalfold. K-points are counted before symmetry."], "notes_on_several_methods": [{"methods": ["LDA", "PBEsol", "optB86b-vdW", "PBE+D3"], "note": "The ground state's runs didn't search the filling of the open d or f shell, so a state of lower energy, perhaps with a gap, may have been missed."}], "calculated": {"learned potentials": [{"method": "PET-OMATPES (a learned potential that was trained on r²SCAN), at its own relaxed structure and not DFT's", "program": "UPET 0.3.1; MACE 0.3.16; ASE 3.30", "values": {"formation energy": -2.013}, "vCPU_hours": 0.36, "longest_run": "The learned potentials MACE-MPA-0, PET-MAD, PET-OMat and PET-OMATPES, relaxation in each (8 atoms): 48 s on 4 vCPUs (AMD EPYC)"}], "the local density approximation": [{"method": "LDA", "program": "our DFT code", "notes": ["Its PAW files were made for PBE, and in tests two programs' LDA formation energies typically differed by 0.01 eV per atom, and by 0.02 in oxides."], "values": {"formation energy": -1.858}, "magnetic_order": "antiferromagnetic", "vCPU_hours": 0.16, "longest_run": "Our DFT code, LDA relaxation (4 atoms, 1,134 k-points, spin-polarised, 7 steps): 17 s on 4 vCPUs (Intel Xeon)"}], "GGAs": [{"method": "BLYP", "program": "our DFT code", "values": {"formation energy": -1.794}, "magnetic_order": "antiferromagnetic", "vCPU_hours": 0.67, "longest_run": "Our DFT code, BLYP relaxation (8 atoms, 210 k-points, spin-polarised, 10 steps): 2.6 min on 4 vCPUs (Intel Xeon)"}, {"method": "PBE", "program": "VASP 6.6.1", "values": {"formation energy": -1.67}, "magnetic_order": "antiferromagnetic"}, {"method": "PBE", "program": "our DFT code", "values": {"formation energy": -1.663}, "magnetic_order": "antiferromagnetic", "vCPU_hours": 0.8, "longest_run": "Our DFT code, PBE relaxation (8 atoms, 432 k-points, spin-polarised, 11 steps): 77 s on 4 vCPUs (Intel Xeon)"}, {"method": "PBEsol", "program": "our DFT code", "values": {"formation energy": -1.649}, "magnetic_order": "antiferromagnetic", "vCPU_hours": 0.32, "longest_run": "Our DFT code, PBEsol single point (4 atoms, 512 k-points, spin-polarised, light settings): 69 s on 4 vCPUs (Intel Xeon)"}, {"method": "PBEsol", "program": "VASP 6.6.1", "values": {"formation energy": -1.66}, "magnetic_order": "antiferromagnetic"}, {"method": "revPBE", "program": "our DFT code", "values": {"formation energy": -1.54}, "magnetic_order": "antiferromagnetic", "vCPU_hours": 0.48, "longest_run": "Our DFT code, revPBE relaxation (8 atoms, 210 k-points, spin-polarised, 12 steps): 49 s on 4 vCPUs (Intel Xeon)"}, {"method": "RPBE", "program": "our DFT code", "values": {"formation energy": -1.532}, "magnetic_order": "antiferromagnetic", "vCPU_hours": 0.67, "longest_run": "Our DFT code, RPBE relaxation (8 atoms, 210 k-points, spin-polarised, 10 steps): 2.4 min on 4 vCPUs (Intel Xeon)"}], "GGAs with dispersion forces": [{"method": "BEEF-vdW", "program": "VASP 6.6.1", "values": {"formation energy": -1.728}, "magnetic_order": "antiferromagnetic"}, {"method": "optB86b-vdW", "program": "VASP 6.6.1", "values": {"formation energy": -1.843}, "magnetic_order": "antiferromagnetic", "notes_on_the_results": {"notes": ["Its relaxed structure has space group P4/nmm."]}}, {"method": "optB88-vdW", "program": "VASP 6.6.1", "values": {"formation energy": -1.958}, "magnetic_order": "antiferromagnetic"}, {"method": "PBE+D3", "program": "our DFT code", "values": {"formation energy": -1.671}, "magnetic_order": "antiferromagnetic", "vCPU_hours": 0.99, "longest_run": "Our DFT code, PBE+D3 relaxation (8 atoms, 486 k-points, spin-polarised, 11 steps): 2.1 min on 4 vCPUs (Intel Xeon)", "notes_on_the_results": {"notes": ["Its relaxed structure has space group P4/nmm."]}}, {"method": "rev-vdW-DF2", "program": "VASP 6.6.1", "values": {"formation energy": -1.819}, "magnetic_order": "antiferromagnetic", "notes_on_the_results": {"notes": ["Its relaxed structure has space group R-3m."]}}, {"method": "revPBE+D3", "program": "our DFT code", "values": {"formation energy": -1.611}, "magnetic_order": "antiferromagnetic", "vCPU_hours": 1.7, "longest_run": "Our DFT code, revPBE+D3 relaxation (8 atoms, 486 k-points, spin-polarised, 10 steps): 2.2 min on 4 vCPUs (Intel Xeon)"}, {"method": "rVV10", "program": "VASP 6.6.1", "values": {"formation energy": -1.842}, "magnetic_order": "antiferromagnetic"}, {"method": "vdW-DF-cx", "program": "VASP 6.6.1", "values": {"formation energy": -1.789}, "magnetic_order": "antiferromagnetic", "notes_on_the_results": {"notes": ["Its relaxed structure has space group R-3m."]}}, {"method": "vdW-DF2", "program": "VASP 6.6.1", "values": {"formation energy": -1.983}, "magnetic_order": "antiferromagnetic"}, {"method": "vdW-DF3-opt2", "program": "VASP 6.6.1", "values": {"formation energy": -1.848}, "magnetic_order": "antiferromagnetic", "notes_on_the_results": {"notes": ["Its relaxed structure has space group R-3m."]}}, {"method": "BEEF-vdW, with its ensemble's spread", "program": "VASP 6.6.1", "relaxed_again_from": "r²SCAN+U", "magnetic_order_of_its_ground_state": "antiferromagnetic", "uncertainty_of_the_calculation": {"formation energy": 0.36}, "values": {"formation energy": -1.728}}], "meta-GGAs": [{"method": "LAK", "program": "VASP 6.6.1", "values": {"formation energy": -2.301}, "magnetic_order": "antiferromagnetic", "notes_on_the_results": {"notes": ["Its formation energy is from bcc V (space group Im-3m, antiferromagnetic in LAK, unlike the real metal) and O₂ molecules."]}}, {"method": "MS2", "program": "VASP 6.6.1", "values": {"formation energy": -2.145}, "magnetic_order": "antiferromagnetic"}, {"method": "revTPSS", "program": "VASP 6.6.1", "notes": ["In our tests this functional took one or more elements, which it isn't run on, to energies that seem too low by over 0.1 eV per atom. A compound could do the same."], "values": {"formation energy": -1.829}, "magnetic_order": "antiferromagnetic"}, {"method": "r²SCAN", "program": "our DFT code", "values": {"formation energy": -2.228, "cohesive energy": 5.98}, "magnetic_order": "antiferromagnetic", "vCPU_hours": 0.58, "longest_run": "Our DFT code, r²SCAN relaxation (2 atoms, 21×21×21 k-mesh, spin-polarised, 5 steps): 44 s on 4 vCPUs (Intel Xeon)"}, {"method": "r²SCAN", "program": "VASP 6.6.1", "values": {"formation energy": -2.248, "cohesive energy": 5.97}, "magnetic_order": "antiferromagnetic"}, {"method": "r²SCAN", "program": "ABINIT 10.8.3", "notes": ["With this program's PAW files, the formation energies of some oxides, nitrides and fluorides lay 0.04 to 0.07 eV per atom from another program's in tests."], "values": {"formation energy": -2.211}, "magnetic_order": "antiferromagnetic"}, {"method": "r²SCAN+D3", "program": "our DFT code", "values": {"formation energy": -2.24}, "magnetic_order": "antiferromagnetic", "vCPU_hours": 0.85, "longest_run": "Our DFT code, r²SCAN+D3 relaxation (8 atoms, 108 k-points, spin-polarised, 9 steps): 70 s on 4 vCPUs (Intel Xeon)"}, {"method": "r²SCAN+D4", "program": "our DFT code", "values": {"formation energy": -2.275}, "magnetic_order": "antiferromagnetic", "vCPU_hours": 0.59, "longest_run": "Our DFT code, r²SCAN+D4 relaxation (8 atoms, 108 k-points, spin-polarised, 9 steps): 67 s on 4 vCPUs (Intel Xeon)"}, {"method": "r²SCAN+rVV10", "program": "our DFT code", "values": {"formation energy": -2.277, "cohesive energy": 6.17}, "magnetic_order": "antiferromagnetic", "vCPU_hours": 1.4, "longest_run": "Our DFT code, r²SCAN+rVV10 relaxation (8 atoms, 338 k-points, spin-polarised, 2 steps): 68 s on 16 vCPUs (Intel Xeon)"}, {"method": "SCAN", "program": "VASP 6.6.1", "values": {"formation energy": -2.325}, "magnetic_order": "antiferromagnetic", "notes_on_the_results": {"notes": ["Its formation energy is from bcc V (space group Im-3m, ferromagnetic in SCAN, unlike the real metal) and O₂ molecules."]}}], "functionals with a Hubbard U": [{"method": "PBE+U", "program": "our DFT code", "is_fitted_to_such_measurements": true, "notes": ["The reference energies of O₂, F₂, Cl₂ and each metal with a U, and most values of U, were fitted to measured formation enthalpies, which may have included this crystal's."], "values": {"formation energy": -2.071}, "magnetic_order": "antiferromagnetic", "vCPU_hours": 0.45, "longest_run": "Our DFT code, PBE+U relaxation (8 atoms, 120 k-points, spin-polarised, 7 steps): 62 s on 4 vCPUs (Intel Xeon)"}, {"method": "r²SCAN+U", "program": "our DFT code", "is_fitted_to_such_measurements": true, "notes": ["The reference energies of O₂, F₂, Cl₂ and each metal with a U, and most values of U, were fitted to measured formation enthalpies, which may have included this crystal's."], "values": {"formation energy": -2.125}, "magnetic_order": "antiferromagnetic", "vCPU_hours": 0.44, "longest_run": "Our DFT code, r²SCAN+U single point with band energies (8 atoms, 432 k-points, bands at 28 k-points, spin-polarised): 31 s on 4 vCPUs (Intel Xeon)"}], "hybrid functionals": [{"method": "HSE06", "program": "our DFT code", "values": {"formation energy": -2.483}, "magnetic_order": "antiferromagnetic", "vCPU_hours": 2.0, "longest_run": "Our DFT code, HSE06 relaxation (8 atoms, 108 k-points, spin-polarised, 5 steps): 2.1 min on 16 vCPUs (AMD EPYC)", "notes_on_the_results": {"notes": ["Its formation energy is from bcc V (space group Im-3m, ferromagnetic in the lowest state that our search found in HSE06, unlike the real metal; the moments lower it by about 35 meV per atom) and O₂ molecules."]}}, {"method": "HSE06+D3", "program": "our DFT code", "values": {"formation energy": -2.461}, "magnetic_order": "antiferromagnetic", "vCPU_hours": 4.4, "longest_run": "Our DFT code, HSE06 single point with band energies (8 atoms, 108 k-points, bands at 6 k-points, spin-polarised): 4.7 min on 16 vCPUs (Intel Xeon)", "notes_on_the_results": {"notes": ["Its formation energy is from bcc V (space group Im-3m, ferromagnetic in the lowest state that our search found in HSE06+D3, unlike the real metal; the moments lower it by about 35 meV per atom) and O₂ molecules."]}}, {"method": "HSEsol", "program": "our DFT code", "values": {"formation energy": -2.496}, "magnetic_order": "antiferromagnetic", "vCPU_hours": 2.0, "longest_run": "Our DFT code, HSEsol relaxation (8 atoms, 108 k-points, spin-polarised, 5 steps): 2.2 min on 16 vCPUs (AMD EPYC)", "notes_on_the_results": {"notes": ["Its formation energy is from bcc V (space group Im-3m, ferromagnetic in the lowest state that our search found in HSEsol, unlike the real metal) and O₂ molecules."]}}, {"method": "PBE0", "program": "our DFT code", "values": {"formation energy": -2.512}, "magnetic_order": "antiferromagnetic", "vCPU_hours": 3.0, "longest_run": "Our DFT code, PBE0 relaxation (8 atoms, 108 k-points, spin-polarised, 5 steps): 5.5 min on 16 vCPUs (Intel Xeon)", "notes_on_the_results": {"notes": ["Its formation energy is from bcc V (space group Im-3m, ferromagnetic in the lowest state that our search found in PBE0, unlike the real metal) and O₂ molecules."]}}, {"method": "r²SCAN0", "program": "our DFT code", "values": {"formation energy": -2.951}, "magnetic_order": "antiferromagnetic", "vCPU_hours": 2.0, "longest_run": "Our DFT code, r²SCAN0 relaxation (8 atoms, 108 k-points, spin-polarised, 5 steps): 2.3 min on 16 vCPUs (AMD EPYC)", "notes_on_the_results": {"notes": ["Its formation energy is from bcc V (space group Im-3m, ferromagnetic in the lowest state that our search found in r²SCAN0, unlike the real metal) and O₂ molecules."]}}], "the RPA": [{"method": "RPA", "program": "VASP 6.6.1", "structure_from": "r²SCAN+U", "magnetic_order_of_its_ground_state": "antiferromagnetic", "qualified_as": {"formation energy": "from bcc V and O₂ molecules"}, "uncertainty_of_the_calculation": {"formation energy": 0.05}, "notes": ["In our tests on six magnetic compounds with O, S or F and no f element, VASP's RPA missed the measured formation enthalpies by 0.05 eV per atom on average (r²SCAN by 0.08), and bound one of them markedly too weakly.", "The RPA's orbitals, r²SCAN's and not PBEsol's, were chosen here partly because they matched measured energies and volumes slightly better, in tests that may have included this crystal."], "values": {"formation energy": -1.99}}]}, "without_a_value": [{"methods": ["AM05 in VASP"], "why": "It ran, and gave no value of this that we count. Its report says: Elemental O couldn't be calculated in AM05, so there is no formation energy."}, {"methods": ["r²SCAN-L in VASP"], "why": "Our set-up doesn't run it."}, {"methods": ["OFR2 in VASP"], "why": "Our set-up doesn't run it."}, {"methods": ["AFQMC on cohesion"], "why": "Our set-up doesn't run it: As it's set up here, AFQMC walks closed shells at one k-point, so it takes only an insulator without moments, and this crystal isn't one."}, {"methods": ["diffusion Monte Carlo on cohesion"], "why": "Our set-up doesn't run it: As it's set up here, diffusion Monte Carlo takes only an insulator without moments, and this crystal isn't one."}], "notes_on_the_results": {"notes_on_several_methods": [{"methods": ["BLYP", "PBE", "revPBE", "RPBE", "BEEF-vdW", "optB88-vdW", "revPBE+D3", "rVV10", "vdW-DF2", "BEEF-vdW, with its ensemble's spread", "LAK", "MS2", "revTPSS", "r²SCAN", "r²SCAN+D3", "r²SCAN+D4", "r²SCAN+rVV10", "SCAN", "r²SCAN+U", "HSE06", "HSE06+D3", "HSEsol", "PBE0", "RPA"], "note": "Its relaxed structure has space group Pmmn."}]}}